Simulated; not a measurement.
{"formula": "Li7MnN4", "space_group": "P4_2/nmc", "property": "electric field gradients and quadrupole couplings", "method": {"name": "r²SCAN", "program": "dft", "known_error": "In our tests on 74 crystals, none a known magnet or with a U, 83 quadrupole couplings lay typically 10% from the measured ones, but small ones can be far off, and in four salts with nearly degenerate d orbitals Fe's Mössbauer splittings were mostly 1.6 to 3 times too large."}, "notes": ["The gradients are for atoms at rest. Vzz is the tensor's principal value of largest size. A coupling is the size of eQVzz/h, for the isotope's tabulated quadrupole moment Q (Stone, IAEA, INDC(NDS)-0833, 2021). A site's number counts its element's sites in the structure's order.", "The gradients are those of the magnetic state, whose order, uneven filling of the orbitals or slight distortion can give a site a gradient or an asymmetry that the structure's symmetry forbids. Where it makes a site's atoms differ, the largest is given. An NQR line leaves out the hyperfine field of that order, which would split it.", "The remaining notes are on the crystal's structure and ground state.", "r²SCAN can choose the wrong magnetic order, or give one to a crystal that really has none."], "caution": "The crystal's structure or ground state is in some doubt; see the notes after the results.", "values": {"sites": {"Li1": {"Vzz_1e21_V_per_m2": -0.125, "asymmetry": 0.0, "isotope": "7Li", "quadrupole_coupling_size_MHz": 0.121, "highest_NQR_line_MHz": 0.06}, "Li2": {"Vzz_1e21_V_per_m2": -0.152, "asymmetry": 0.14, "isotope": "7Li", "quadrupole_coupling_size_MHz": 0.147, "highest_NQR_line_MHz": 0.074}, "Li3": {"Vzz_1e21_V_per_m2": 0.093, "asymmetry": 0.46, "isotope": "7Li", "quadrupole_coupling_size_MHz": 0.09, "highest_NQR_line_MHz": 0.046}, "Mn": {"Vzz_1e21_V_per_m2": 2.07, "asymmetry": 0.07, "Vzz_axis": "along c", "isotope": "55Mn", "quadrupole_coupling_size_MHz": 16.5, "highest_NQR_line_MHz": 4.95}, "N": {"Vzz_1e21_V_per_m2": 2.6, "asymmetry": 0.52, "isotope": "14N", "quadrupole_coupling_size_MHz": 1.28, "highest_NQR_line_MHz": 1.13}}}, "structure": {"origin_choice": 2, "cell": {"a": 6.67, "c": 4.807}, "sites": [["Li", "2a", 0.75, 0.25, 0.75], ["Li", "4d", 0.25, 0.25, 0.1539], ["Li", "8f", 0.0121, 0.9879, 0.25], ["Mn", "2b", 0.75, 0.25, 0.25], ["N", "8g", 0.25, 0.5257, 0.9591]], "relaxed_in": "r²SCAN", "starting_structure": "a guess, made by putting other elements into another crystal's structure, and relaxing or resizing it with learned potentials"}, "ground_state": {"method": "r²SCAN", "program": "dft", "energy_above_hull_meV_per_atom": 0, "magnetic_order": "antiferromagnetic"}, "notes_on_the_results": {"notes": ["By Löwdin's projections, Mn's d orbitals hold 5.42 electrons, and dxy + dx²−y² − (dxz + dyz)/2 − dz² is 0.00, with z along the axis of Vzz. These counts move charge from anions to cations, so they compare only between sites with like neighbours, and to about 0.03 electron. A positive imbalance makes Vzz more positive, but uneven p orbitals, which aren't counted, often outweigh it.", "The remaining notes are on the crystal's structure and ground state.", "Without a U, the gap in r²SCAN of a compound with moments on an open d shell can be several times too narrow."]}, "run_times": {"this_property": ["r²SCAN single point with electric field gradients (48 atoms, 96 k-points, spin-polarised): 27 s on 16 vCPUs (Intel Xeon).", "r²SCAN single point (48 atoms, 96 k-points, spin-polarised): 38 s on 16 vCPUs (Intel Xeon).", "Together these used 17 vCPU-minutes."]}}